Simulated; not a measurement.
{"formula": "CuSO4", "space_group": "P-1", "property": "effective masses", "method": {"name": "r²SCAN without spin–orbit coupling or phonons, as the bare bands' conductivity masses, averaged over each edge's carriers at 300 K", "program": "The DFT code and BoltzTraP2 26.3.1"}, "notes": ["A carrier's mass is the harmonic mean over directions.", "The distance to the next band is the least at one k-point, among the states within 0.1 eV of the edge.", "The moments are held in their order, which a real crystal may have lost at 300 K. Another order, even of nearly the same energy, can halve or double a heavy mass.", "Values are capped at 50 mₑ. A heavier mass is only rough, and the interpolation's noise can make it far too light.", "The remaining notes are on the crystal's structure and ground state.", "r²SCAN can choose the wrong magnetic order, or give one to a crystal that really has none."], "caution": "Some of these results are doubtful; see the notes after them.", "structure": {"cell": {"a": 4.64, "b": 4.805, "c": 7.391, "alpha": 69.92, "beta": 84.8, "gamma": 75.14}, "sites": [["Cu", "1a", 0, 0, 0], ["Cu", "1h", 0.5, 0.5, 0.5], ["S", "2i", 0.0871, 0.341, 0.2671], ["O", "2i", 0.1627, 0.0533, 0.219], ["O", "2i", 0.1912, 0.5784, 0.1068], ["O", "2i", 0.2386, 0.5613, 0.7093], ["O", "2i", 0.2439, 0.2749, 0.4477]], "relaxed_in": "r²SCAN", "starting_structure": "a calculated one from the Alexandria database"}, "values": {"electron_mass_mₑ": 15, "electron_masses_by_direction_mₑ": {"at 11° from [1−1−1]": 7.7, "at 18° from [110]": 16, "at 23° from the normal to the ac plane": "over 50"}, "electron_density_of_states_mass_mₑ": 13, "effective_density_of_conduction_states_at_300_K_per_cm3": 1.2e+21, "distance_to_the_next_conduction_band_of_its_spin_eV": 0.0, "hole_mass_mₑ": 2.7, "hole_masses_by_direction_mₑ": {"at 11° from [101]": 1.8, "at 20° from [1−10]": 3.2, "at 13° from [11−1]": 4.3}, "hole_density_of_states_mass_mₑ": 2.6, "effective_density_of_valence_states_at_300_K_per_cm3": 1.1e+20, "distance_to_the_next_valence_band_of_its_spin_eV": 0.26}, "ground_state": {"method": "r²SCAN", "program": "dft", "energy_above_hull_meV_per_atom": 18, "magnetic_order": "antiferromagnetic"}, "notes_on_the_results": {"notes": ["Electrons: 7.70 mₑ at 11° from [1−1−1], 16.2 at 18° from [110] and 72 at 23° from the normal to the ac plane, with a harmonic mean of 14.6. Their density-of-states mass, with all bands and valleys, is 13.3 mₑ. At the edge's own wavevector, the next band of its spin lies 0.16 eV higher. Among the states within 0.1 eV of the edge, that vertical distance falls to zero.", "The gap of these bands, 1.53 eV, is well under HSE06's, 3.86, but HSE06 can overstate the gaps of such compounds, so either may be the nearer.", "The magnetic cell is twice as large as the crystal's primitive cell. That folds the bands, so the next band can be the same one, brought from another wavevector.", "The remaining notes are on the crystal's structure and ground state.", "The crystal lies 18 meV per atom above another structure of this formula, a measured one (COD 9009830) in space group Pnma.", "Without a U, the gap in r²SCAN of a compound with moments on an open d shell can be several times too narrow."], "on_the_method": {"known_error": "We have no test on magnets or on bands as narrow as its electrons', whose masses depend strongly on the functional, and whose real carriers often hop as small polarons."}}, "run_times": {"this_property": ["r²SCAN single point with band energies, 4 runs (24 atoms, 160 k-points, spin-polarised): from 47 s (bands at 113 k-points) to 58 s (bands at 320 k-points) on 16 vCPUs (AMD EPYC), summing to 3.5 min.", "BoltzTraP2, band interpolation and Boltzmann transport (24 atoms, 10 bands, 372 irreducible k-points): 5 s on 4 vCPUs (AMD EPYC).", "Together these used 56 vCPU-minutes."]}}